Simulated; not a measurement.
{"formula": "TlAg2SnCl8", "space_group": "P-1", "property": "electric field gradients and quadrupole couplings", "method": {"name": "r²SCAN+rVV10", "program": "dft", "known_error": "In our tests on 74 crystals, 83 quadrupole couplings of various elements lay typically 10% from the measured ones, and within 25% four times in five, though small ones can be far off."}, "notes": ["The gradients are for atoms at rest. Vzz is the tensor's principal value of largest size. A coupling is the size of eQVzz/h, for the isotope's tabulated quadrupole moment Q (Stone, IAEA, INDC(NDS)-0833, 2021). A site's number counts its element's sites in the structure's order.", "Spin–orbit coupling is left out, which can move the gradients at and beside Tl and Sn. In our tests it moved some heavy elements' by next to nothing, and Bi's in Bi₂Se₃ by over half.", "We haven't compared a gradient at Tl with measurement, so the known error doesn't cover it."], "caution": "Some of these results are doubtful; see the notes after them.", "structure": {"cell": {"a": 6, "b": 6.25, "c": 8.299, "alpha": 93.66, "beta": 93.6, "gamma": 91.41}, "sites": [["Tl", "1a", 0, 0, 0], ["Ag", "2i", 0.4346, 0.4597, 0.7585], ["Sn", "1b", 0, 0, 0.5], ["Cl", "2i", 0.2038, 0.8076, 0.2897], ["Cl", "2i", 0.2534, 0.8623, 0.7119], ["Cl", "2i", 0.2482, 0.3163, 0.4864], ["Cl", "2i", 0.2979, 0.3314, 0.0271]], "relaxed_in": "r²SCAN+rVV10", "starting_structure": "a calculated one from the Alexandria database"}, "values": {"sites": {"Tl": {"Vzz_1e21_V_per_m2": -22.3, "asymmetry": 0.7}, "Ag": {"Vzz_1e21_V_per_m2": -5.19, "asymmetry": 0.23}, "Sn": {"Vzz_1e21_V_per_m2": 1.03, "asymmetry": 0.95}, "Cl1": {"Vzz_1e21_V_per_m2": 17.1, "asymmetry": 0.55, "Vzz_axis": "towards a neighbouring Sn", "isotope": "35Cl", "quadrupole_coupling_size_MHz": 33.8, "highest_NQR_line_MHz": 17.7}, "Cl2": {"Vzz_1e21_V_per_m2": 16.5, "asymmetry": 0.35, "Vzz_axis": "towards a neighbouring Sn", "isotope": "35Cl", "quadrupole_coupling_size_MHz": 32.5, "highest_NQR_line_MHz": 16.6}, "Cl3": {"Vzz_1e21_V_per_m2": 17.4, "asymmetry": 0.62, "Vzz_axis": "towards a neighbouring Sn", "isotope": "35Cl", "quadrupole_coupling_size_MHz": 34.5, "highest_NQR_line_MHz": 18.3}, "Cl4": {"Vzz_1e21_V_per_m2": 15.8, "asymmetry": 0.71, "Vzz_axis": "towards a neighbouring Tl", "isotope": "35Cl", "quadrupole_coupling_size_MHz": 31.2, "highest_NQR_line_MHz": 16.8}}}, "ground_state": {"method": "r²SCAN+rVV10", "program": "dft", "energy_above_hull_meV_per_atom": 71, "magnetic_order": "none"}, "notes_on_the_results": {"notes": ["By Löwdin's projections, Cl1's p orbital along the axis of Vzz holds 1.62 electrons, and the two across it 1.90 each on average; Cl2's p orbital along the axis of Vzz holds 1.62 electrons, and the two across it 1.89 each on average; Cl3's p orbital along the axis of Vzz holds 1.62 electrons, and the two across it 1.92 each on average. These counts move charge from anions to cations, so they compare only between sites with like neighbours, and to about 0.03 electron. In our tests such counts followed large changes of a gradient, but not always those of about 10%.", "At Tl, Ag and Sn, a coarser mesh of k-points may change the gradient by up to a quarter, or by 0.04 × 10²¹ V/m² where it is small.", "Where the asymmetry is near 1, Vzz's sign and axis say little.", "The remaining notes are on the crystal's structure and ground state.", "The crystal's strongest bonds, judged by their lengths, formed layers before its relaxation, and now form a three-dimensional network.", "The ground state's Fermi level lies about 0.4 eV below a gap of about 1.0 eV, with 1 hole between them for every 12 atoms.", "In our runs, under 1% of the halogen-rich crystals that began from a measured structure were metals without moments. So the real crystal may distort, split its valences or take moments, and have a gap, though HSE06 seldom opened one in such a metal's own structure."]}, "run_times": {"this_property": ["r²SCAN+rVV10 single point with electric field gradients, 2 runs (12 atoms): 27 s (280 k-points) and 36 s (624 k-points) on 16 vCPUs (Intel Xeon).", "r²SCAN+rVV10 single point (12 atoms, 280 k-points): 40 s on 16 vCPUs (Intel Xeon).", "Together these used 27 vCPU-minutes."]}}